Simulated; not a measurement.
{"formula": "Sc2Mg3Ru", "space_group": "P4/mmm", "property": "plasma frequency and Fermi velocity", "method": {"name": "r²SCAN", "program": "The DFT code and BoltzTraP2 26.3.1", "known_error": "In our tests on 28 metals, its plasma frequencies missed the measured ones by 13% in the median and were mostly too high, most of all in the magnets Fe and FeSn, at 1.7 and 2.6 times the measured."}, "notes": ["BoltzTraP2 interpolated the bands from 164 irreducible k-points. The sums over the Fermi surface are at 300 K, without spin–orbit coupling. The plasma frequency is Drude's, unscreened. All electrons are taken to have one mean free path λ, which isn't calculated. Correlations that make electrons heavier are left out."], "structure": {"cell": {"a": 3.235, "c": 12.012}, "sites": [["Sc", "2g", 0, 0, 0.373], ["Mg", "1a", 0, 0, 0], ["Mg", "2h", 0.5, 0.5, 0.1755], ["Ru", "1d", 0.5, 0.5, 0.5]], "relaxed_in": "r²SCAN", "starting_structure": "a calculated one, made by putting other elements into a structure from the Materials Project or the Crystallography Open Database and relaxing it with the learned potential PET-OMat"}, "values": {"plasma_frequency_eV": 4.87, "rms_fermi_velocity_1e5_m_per_s": 6.89, "resistivity_times_mean_free_path_1e-16_ohm_m2": 15.0, "lowest_plasma_frequency_eV": 4.64, "highest_plasma_frequency_eV": 5.3, "resistivity_times_mean_free_path_along_best_axis_1e-16_ohm_m2": 12.6, "resistivity_times_mean_free_path_along_worst_axis_1e-16_ohm_m2": 16.5}, "ground_state": {"method": "r²SCAN", "program": "dft", "energy_above_hull_meV_per_atom": 0, "magnetic_order": "none"}, "notes_on_the_results": {"notes": ["The plasma frequency is 4.64 eV in the ab plane and 5.30 along c, with a root mean square of 4.87. On their own k-mesh, these sums have 0.40 states per eV and atom at the Fermi level.", "The resistivity times λ is 16.5 × 10⁻¹⁶ Ω m² in the ab plane and 12.6 along c, with a harmonic mean of 15.0."]}, "run_times": {"this_property": ["r²SCAN single point with band energies, 2 runs (6 atoms, 392 k-points): 20 s (bands at 72 k-points) and 28 s (bands at 164 k-points) on 4 vCPUs (AMD EPYC).", "r²SCAN single point with band energies (6 atoms, 392 k-points, bands at 320 k-points): 9 s on 16 vCPUs (AMD EPYC).", "BoltzTraP2, band interpolation and Boltzmann transport, 2 runs (6 atoms, 6 bands): 9 s (72 irreducible k-points) and 11 s (164 irreducible k-points) on 4 vCPUs (Intel Xeon).", "Together these used 6.9 vCPU-minutes."]}}